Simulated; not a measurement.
{"formula": "C10H10AgClN4O4S", "space_group": "P2_12_12", "property": "band gap under pressure", "method": {"name": "r²SCAN+rVV10, from cells of slightly less and more volume with the shape and atoms relaxed, at 0 K", "program": "dft", "known_error": "In our tests of r²SCAN on nine mostly stiff crystals without moments, the gap's dE/d ln V was on average 1.0 eV from the measured one and its dE/dP 7 meV per GPa, though a soft crystal's error per GPa can be many times that."}, "notes": ["Its molecules, chains or layers are only weakly bound to one another, so the modulus, and any slope per GPa, is rough.", "The remaining notes are on the crystal's structure and ground state.", "r²SCAN+rVV10 puts Cu's and Ag's filled d levels too high, so such a compound's gap is typically 0.6 to 1.1 eV too narrow, and can close."], "caution": "Some of these results are doubtful; see the notes after them.", "values": {"gap_slope_with_pressure_meV_per_GPa": -25.0, "gap_slope_with_log_volume_eV": 0.42, "least_direct_gap_slope_with_log_volume_eV": 0.62, "hydrostatic_bulk_modulus_GPa": 16.9}, "structure": {"cell": {"a": 7.539, "b": 8.615, "c": 10.06}, "sites": [["Ag", "2a", 0, 0, -0.0116], ["C", "4c", 0.0379, 0.22, 0.2552], ["C", "4c", 0.1236, 0.3311, 0.3304], ["C", "4c", 0.1738, 0.0646, 0.6648], ["C", "4c", 0.1701, 0.3127, 0.0684], ["C", "4c", 0.2335, 0.4357, 0.2645], ["O", "4c", -0.0372, 0.3665, 0.8038], ["O", "4c", 0.153, 0.4675, 0.6372], ["N", "4c", 0.0603, 0.2107, 0.1231], ["N", "4c", 0.2431, 0.9248, 0.8675], ["H", "4c", 0.0533, 0.8624, 0.2999], ["H", "4c", 0.105, 0.3388, 0.4371], ["H", "4c", 0.1213, 0.1499, 0.7348], ["H", "4c", 0.19, 0.3054, 0.962], ["H", "4c", 0.2345, 0.6231, 0.4028], ["S", "2a", 0, 0, 0.553], ["Cl", "2b", 0, 0.5, 0.7206]], "relaxed_in": "r²SCAN+rVV10", "starting_structure": "a measured one from the Crystallography Open Database"}, "ground_state": {"method": "r²SCAN+rVV10", "program": "dft", "energy_above_hull_meV_per_atom": 517, "band_gap_eV": 2.93, "magnetic_order": "none"}, "notes_on_the_results": {"notes": ["With 2% less and more volume (steps of 0.02 in ln V), and the shape and atoms relaxed, the pressure changes by +0.37 and −0.31 GPa, which is a bulk modulus of 16.9 GPa. Each 1% of volume changes a by 0.38%, b by 0.58% and c by 0.04%.", "The r²SCAN+rVV10 gap changes by −12 meV when squeezed and by +5 meV when stretched, so dE/d ln V is 0.42 eV and dE/dP is −25.0 meV per GPa. The two sides differ, so that slope is rough.", "The least direct gap changes by −12 meV when squeezed and by +12 meV when stretched, so its dE/d ln V is 0.62 eV and its dE/dP is −36.6 meV per GPa.", "Its elastic constants didn't settle whether the structure is mechanically stable, and these results are for it with its symmetry kept.", "A slope of under 1 eV in the volume is within the method's error, so even its sign is unsure.", "The remaining notes are on the crystal's structure and ground state.", "The crystal's relaxation moved far from the starting structure.", "Its volume ends 5% smaller than in the measured structure from which it began. The calculation leaves out thermal and zero-point expansion."]}, "run_times": {"this_property": ["r²SCAN+rVV10 relaxation in a fixed cell, 8 runs (62 atoms, 72 k-points): from 28 s (1 step) to 2.7 min (10 steps) on 16 vCPUs, summing to 12 min.", "r²SCAN+rVV10 single point with band energies, 3 runs (62 atoms, 3×3×3 k-mesh, bands at 44 k-points): 38 to 71 s each on 16 vCPUs, summing to 2.5 min.", "Together these used 3.9 vCPU-hours."]}}